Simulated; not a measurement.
{"material": "Nb₃In on Ge(111)", "family": "metallic compounds on silicon and germanium", "design": {"semiconductor": "Ge", "face": "(111)", "contact": "Nb3In"}, "name": "Nb₃In on Ge(111)", "semiconductor": "Ge", "semiconductor_face": "(111)", "contact": "Nb3In", "contact_structure": "relaxed from COD 1538629", "contact_space_group": "Pm-3n", "spin": "none, so any magnetic order is left out", "terminating_element": null, "segregated_element": null, "method": "Periodic cells of alternating semiconductor and contact, each with two interfaces and its own orientation of the contact, which takes the strain. The learned potential PET-MAD chose each cell's endings and arrangement. Our DFT code then relaxed all but the semiconductor's middle in r²SCAN (PAW, 480 eV). A barrier joins r²SCAN's Fermi level to the bulk's HSE06 band edges through the electrostatic potential in that middle, with spin–orbit coupling in the valence edge. It and the interface energy are means of the cell's two interfaces. The interface energy is against the bulk semiconductor and the strained contact, whose strain energy is the learned potential's, at the chemical potentials given, which are in the middle of any range that is left free, and against the pure element for any added atoms. That with no reservoir has each cell at the potentials that favour it least, of those that the two crystals allow. A relaxation has settled once its forces are under 0.12 eV/Å and the next step promises under 0.03 eV, or once they are under 0.35 eV/Å and two steps have gained under 0.03 eV.", "check_against_measurements": {"summary": "This method failed its comparison with measurements on such contacts. Against published barriers of 12 compound contacts on Si and Ge, half of them sputtered nitrides and most with one reading, it was 0.30 eV off (root mean square). The difference between two contacts was 0.36 eV off, which is worse than the 0.26 eV of predicting none, and had the right sign in only 7 of 18 pairs that differ by 0.2 eV or more. Three of the nitrides, including the worst miss, had an amorphous layer at the interface, which the calculation lacks, but it fails without them too. SiGe and interface energies are unchecked. So these values are this method's, and aren't known to be a real contact's.", "properties": {}}, "known_limit": "In the comparison with measurements, six of the seven contacts on Ge whose electron barriers were calculated under 0.35 eV measure 0.49 to 0.60 eV. So a low calculated electron barrier on Ge, or a high one for holes, is probably not a real contact's.", "notes": ["every interface is clean and at 0 K; the search lets the outer 3 to 4 Å of each crystal mix, which for a reactive metal can take up most or all of the contact, as that may be only 11 Å thick", "the search is short and can miss the lowest arrangement, and the barriers have no image lowering or band bending", "the k-mesh is shifted to leave out the zone's centre, so states at a band's very edge aren't sampled; a negative barrier means that the Fermi level lies in the band, and its size is rough", "VASP supplied the band edges' small steps from the k-mesh to the true extrema, and the spin–orbit shift"], "caution": "Some of these results are doubtful; see the notes after them.", "electron_barrier_eV": 0.5, "hole_barrier_eV": 0.16, "hse06_band_gap_eV": 0.65, "interface_energy_J_per_m2": 0.21, "interface_energy_with_no_reservoir_J_per_m2": 0.23, "values_are": "means over the cells", "cells_without_a_result": 0, "barrier_standard_error_eV": 0.17, "barrier_standard_error_is": "from these cells' scatter", "chemical_potentials_against_the_elements_eV": {"Ge": 0.0, "Nb": -0.03, "In": -0.1}, "cells": [{"contact_face": "(111)", "contact_strains_percent": [6.9, 6.9], "area_angstrom2": 55.8, "formula": "Ge59In8Nb30", "electron_barrier_eV": 0.32, "hole_barrier_eV": 0.33, "interface_energy_J_per_m2": 0.19, "rough_electron_barriers_at_the_semiconductors_upper_and_lower_faces_from_the_field_in_its_middle_eV": [0.2, 0.45], "depth_of_the_deepest_atom_whose_bonding_differs_from_the_bulks_angstrom": 4.1, "k_mesh": [4, 4, 1], "largest_force_eV_per_angstrom": 0.114, "relaxation_settled": true, "thickest_mixed_layer_angstrom": 2.7, "contact_atoms": 38, "contact_atoms_over_3.6_angstrom_from_the_semiconductors": 19, "structure_from_the_learned_potential": {"lattice_angstrom": [[8.027, 0.0, 0.0], [-4.013, 6.951, 0.0], [4.003, -0.777, 36.81]], "species": ["Nb", "Nb", "Nb", "In", "Nb", "Nb", "Nb", "In", "Nb", "Nb", "Ge", "Nb", "Ge", "Ge", "Ge", "Ge", "Ge", "Ge", "Nb", "Nb", "Ge", "Ge", "Ge", "Ge", "Ge", "Ge", "Ge", "Ge", "Ge", "Ge", "Ge", "Ge", "Ge", "Ge", "Ge", "Ge", "Ge", "Ge", "Ge", "Ge", "Ge", "Ge", "Ge", "Ge", "Ge", "Ge", "Ge", "Ge", "Ge", "Ge", "Ge", "Ge", "Ge", "Ge", "Ge", "Ge", "Ge", "Ge", "Ge", "Ge", "Ge", "Ge", "Ge", "Ge", "Ge", "Ge", "Ge", "Ge", "Nb", "Nb", "Ge", "Ge", "Ge", "Nb", "Nb", "Ge", "In", "Nb", "Nb", "Nb", "In", "Nb", "Nb", "Nb", "In", "Nb", "Nb", "Nb", "In", "Nb", "Nb", "Nb", "In", "Nb", "Nb", "Nb", "In"], "cartesian_positions_angstrom": [[4.863, 4.237, -16.474], [4.88, 0.365, -16.471], [1.57, 2.306, -16.462], [3.788, 6.977, -15.697], [1.874, 4.736, -15.132], [-1.227, 2.806, -15.127], [-1.339, 6.291, -15.051], [3.827, 2.283, -14.524], [0.925, 1.804, -13.533], [1.828, 6.927, -13.344], [-0.21, 4.551, -13.349], [4.372, 5.657, -13.054], [2.303, 3.911, -12.594], [2.898, 0.239, -12.573], [6.242, 2.423, -12.462], [-0.036, 0.824, -11.28], [-2.359, 4.422, -10.956], [0.53, 6.315, -10.887], [0.207, 3.609, -10.85], [3.079, 5.37, -10.644], [2.04, 3.485, -8.783], [0.056, 0.044, -8.681], [-1.858, 3.512, -8.626], [4.108, 0.068, -8.59], [4.097, 4.622, -7.832], [2.067, 1.2, -7.831], [6.104, 1.202, -7.767], [0.116, 4.705, -7.758], [2.007, 1.158, -5.325], [0.0, 4.634, -5.325], [6.02, 1.158, -5.325], [4.013, 4.634, -5.325], [4.013, 2.317, -4.506], [2.007, 5.793, -4.506], [0.0, 2.317, -4.506], [-2.007, 5.793, -4.506], [4.013, 2.317, -2.048], [2.007, 5.793, -2.048], [0.0, 2.317, -2.048], [-2.007, 5.793, -2.048], [-2.007, 3.476, -1.229], [-4.013, 6.951, -1.229], [2.007, 3.476, -1.229], [0.0, 6.951, -1.229], [6.02, 3.476, 1.229], [4.013, 6.951, 1.229], [2.007, 3.476, 1.229], [0.0, 6.951, 1.229], [0.0, 4.634, 2.048], [2.007, 1.158, 2.048], [4.013, 4.634, 2.048], [6.02, 1.158, 2.048], [0.0, 4.634, 4.506], [2.007, 1.158, 4.506], [4.013, 4.634, 4.506], [6.02, 1.158, 4.506], [2.007, 5.793, 5.325], [4.013, 2.317, 5.325], [-2.007, 5.793, 5.325], [0.0, 2.317, 5.325], [3.856, 2.4, 7.779], [-2.086, 5.813, 7.76], [2.055, 5.852, 7.76], [-0.024, 2.295, 7.802], [-2.019, 3.48, 8.56], [-0.059, 6.9, 8.661], [0.105, 0.064, 8.957], [1.806, 3.523, 8.959], [4.505, 1.923, 10.345], [1.91, 6.02, 10.355], [2.001, 1.493, 10.677], [-1.777, 4.549, 10.793], [3.553, 4.106, 11.447], [-3.374, 6.589, 11.719], [0.674, 3.602, 11.756], [6.207, 1.108, 12.091], [-0.298, 6.323, 12.566], [5.685, 3.609, 13.181], [2.664, 2.216, 13.196], [2.669, 5.652, 13.355], [-0.094, 1.54, 14.078], [0.755, 4.318, 14.62], [4.845, 1.096, 14.672], [-2.392, 6.106, 14.667], [3.746, 3.846, 15.439], [-1.334, 3.391, 16.064], [1.945, 1.509, 16.129], [2.712, 6.646, 16.145], [-0.231, 6.177, 16.773], [4.866, 1.977, 17.498], [1.587, 3.872, 17.514], [-3.158, 5.734, 17.494], [-0.226, 1.548, 18.26], [2.71, 1.063, 18.923], [1.895, 6.166, 18.935], [-1.293, 4.343, 18.922], [3.773, 3.849, 19.553]]}, "structure_relaxed_in_r2scan": {"lattice_angstrom": [[8.027, 0.0, 0.0], [-4.013, 6.951, 0.0], [3.627, -0.416, 36.735]], "species": ["Nb", "Nb", "Nb", "In", "Nb", "Nb", "Nb", "In", "Nb", "Nb", "Ge", "Nb", "Ge", "Ge", "Ge", "Ge", "Ge", "Ge", "Nb", "Nb", "Ge", "Ge", "Ge", "Ge", "Ge", "Ge", "Ge", "Ge", "Ge", "Ge", "Ge", "Ge", "Ge", "Ge", "Ge", "Ge", "Ge", "Ge", "Ge", "Ge", "Ge", "Ge", "Ge", "Ge", "Ge", "Ge", "Ge", "Ge", "Ge", "Ge", "Ge", "Ge", "Ge", "Ge", "Ge", "Ge", "Ge", "Ge", "Ge", "Ge", "Ge", "Ge", "Ge", "Ge", "Ge", "Ge", "Ge", "Ge", "Nb", "Nb", "Ge", "Ge", "Ge", "Nb", "Nb", "Ge", "In", "Nb", "Nb", "Nb", "In", "Nb", "Nb", "Nb", "In", "Nb", "Nb", "Nb", "In", "Nb", "Nb", "Nb", "In", "Nb", "Nb", "Nb", "In"], "cartesian_positions_angstrom": [[5.271, 3.805, -16.545], [5.185, 0.027, -16.483], [1.894, 1.968, -16.508], [4.103, 6.617, -15.684], [2.185, 4.409, -15.197], [-0.902, 2.505, -15.134], [-0.983, 6.006, -15.103], [4.124, 1.94, -14.538], [1.178, 1.551, -13.585], [2.158, 6.637, -13.292], [0.189, 4.308, -13.42], [4.634, 5.337, -12.985], [2.664, 3.572, -12.669], [3.023, -0.115, -12.586], [6.501, 2.173, -12.519], [0.15, 0.558, -11.3], [-1.81, 4.286, -11.078], [0.634, 6.037, -10.866], [0.632, 3.239, -11.03], [3.113, 5.126, -10.696], [2.026, 3.42, -8.708], [-0.021, 0.047, -8.706], [-1.91, 3.517, -8.639], [4.088, -0.025, -8.636], [4.038, 4.603, -7.827], [2.05, 1.113, -7.831], [6.027, 1.194, -7.793], [0.094, 4.641, -7.727], [2.007, 1.158, -5.325], [0.0, 4.634, -5.325], [6.02, 1.158, -5.325], [4.013, 4.634, -5.325], [4.013, 2.317, -4.506], [2.007, 5.793, -4.506], [0.0, 2.317, -4.506], [-2.007, 5.793, -4.506], [4.013, 2.317, -2.048], [2.007, 5.793, -2.048], [0.0, 2.317, -2.048], [-2.007, 5.793, -2.048], [-2.007, 3.476, -1.229], [-4.013, 6.951, -1.229], [2.007, 3.476, -1.229], [0.0, 6.951, -1.229], [6.02, 3.476, 1.229], [4.013, 6.951, 1.229], [2.007, 3.476, 1.229], [0.0, 6.951, 1.229], [0.0, 4.634, 2.048], [2.007, 1.158, 2.048], [4.013, 4.634, 2.048], [6.02, 1.158, 2.048], [0.0, 4.634, 4.506], [2.007, 1.158, 4.506], [4.013, 4.634, 4.506], [6.02, 1.158, 4.506], [2.007, 5.793, 5.325], [4.013, 2.317, 5.325], [-2.007, 5.793, 5.325], [0.0, 2.317, 5.325], [3.824, 2.424, 7.77], [-2.099, 5.83, 7.749], [2.085, 5.832, 7.767], [-0.025, 2.251, 7.805], [-2.013, 3.511, 8.545], [-0.076, 6.918, 8.653], [0.12, 0.047, 9.004], [1.756, 3.496, 9.036], [4.463, 1.925, 10.332], [1.879, 5.972, 10.325], [1.975, 1.49, 10.653], [-1.816, 4.539, 10.815], [3.522, 4.093, 11.428], [-3.387, 6.596, 11.712], [0.634, 3.6, 11.809], [6.181, 1.102, 12.031], [-0.307, 6.34, 12.492], [5.68, 3.575, 13.19], [2.622, 2.142, 13.178], [2.609, 5.681, 13.307], [-0.166, 1.522, 14.055], [0.695, 4.306, 14.593], [4.7, 1.104, 14.619], [-2.413, 6.085, 14.608], [3.676, 3.865, 15.369], [-1.387, 3.42, 16.018], [1.909, 1.491, 16.071], [2.638, 6.648, 16.109], [-0.283, 6.186, 16.721], [4.847, 2.007, 17.434], [1.536, 3.891, 17.459], [-3.195, 5.742, 17.396], [-0.276, 1.554, 18.17], [2.654, 1.1, 18.842], [1.834, 6.202, 18.841], [-1.304, 4.364, 18.868], [3.733, 3.882, 19.458]]}}, {"contact_face": "(111)", "contact_strains_percent": [6.9, 6.9], "area_angstrom2": 55.8, "formula": "Ge61In10Nb32", "electron_barrier_eV": 0.67, "hole_barrier_eV": -0.02, "interface_energy_J_per_m2": 0.24, "rough_electron_barriers_at_the_semiconductors_upper_and_lower_faces_from_the_field_in_its_middle_eV": [0.86, 0.48], "k_mesh": [4, 4, 1], "largest_force_eV_per_angstrom": 0.111, "relaxation_settled": true, "thickest_mixed_layer_angstrom": 2.7, "contact_atoms": 42, "contact_atoms_over_3.6_angstrom_from_the_semiconductors": 25, "structure_from_the_learned_potential": {"lattice_angstrom": [[8.027, 0.0, 0.0], [-4.013, 6.951, 0.0], [2.334, -2.556, 39.441]], "species": ["Nb", "Nb", "Nb", "In", "Nb", "Nb", "Nb", "In", "Nb", "Nb", "Nb", "Ge", "Ge", "Ge", "Ge", "Ge", "Nb", "Ge", "Ge", "Ge", "Ge", "Ge", "Ge", "Ge", "Ge", "Ge", "Ge", "Ge", "Ge", "Ge", "Ge", "Ge", "Ge", "Ge", "Ge", "Ge", "Ge", "Ge", "Ge", "Ge", "Ge", "Ge", "Ge", "Ge", "Ge", "Ge", "Ge", "Ge", "Ge", "Ge", "Ge", "Ge", "Ge", "Ge", "Ge", "Ge", "Ge", "Ge", "Ge", "Ge", "Ge", "Ge", "Ge", "Ge", "Ge", "Ge", "In", "Ge", "Ge", "Nb", "Ge", "Ge", "Ge", "Ge", "Nb", "Ge", "Nb", "Nb", "In", "Nb", "Nb", "Nb", "In", "Nb", "Nb", "Nb", "In", "Nb", "Nb", "Nb", "In", "Nb", "Nb", "Nb", "In", "Nb", "Nb", "Nb", "In", "Nb", "Nb", "Nb", "In"], "cartesian_positions_angstrom": [[-1.492, 4.856, -15.806], [1.909, 2.899, -15.769], [1.877, 6.773, -15.765], [0.758, 0.232, -15.02], [3.891, 4.331, -14.403], [3.718, 0.828, -14.421], [6.798, 2.423, -14.403], [0.646, 4.772, -13.878], [2.594, 6.956, -12.9], [-2.173, 5.61, -12.761], [1.912, 2.008, -12.814], [4.834, 2.518, -12.546], [2.785, 4.474, -11.988], [-0.024, 6.964, -11.87], [-0.412, 2.286, -11.671], [-3.497, 7.012, -10.998], [0.534, 4.661, -10.781], [5.899, 3.935, -10.718], [4.032, -0.112, -8.848], [1.921, 3.494, -8.785], [0.072, 0.03, -8.586], [5.873, 3.456, -8.361], [5.982, 1.063, -7.824], [2.091, 1.18, -7.847], [-0.073, 4.603, -7.755], [3.853, 4.666, -7.758], [2.007, 1.158, -5.325], [0.0, 4.634, -5.325], [6.02, 1.158, -5.325], [4.013, 4.634, -5.325], [4.013, 2.317, -4.506], [2.007, 5.793, -4.506], [0.0, 2.317, -4.506], [-2.007, 5.793, -4.506], [4.013, 2.317, -2.048], [2.007, 5.793, -2.048], [0.0, 2.317, -2.048], [-2.007, 5.793, -2.048], [-2.007, 3.476, -1.229], [-4.013, 6.951, -1.229], [2.007, 3.476, -1.229], [0.0, 6.951, -1.229], [6.02, 3.476, 1.229], [4.013, 6.951, 1.229], [2.007, 3.476, 1.229], [0.0, 6.951, 1.229], [0.0, 4.634, 2.048], [2.007, 1.158, 2.048], [4.013, 4.634, 2.048], [6.02, 1.158, 2.048], [0.0, 4.634, 4.506], [2.007, 1.158, 4.506], [4.013, 4.634, 4.506], [6.02, 1.158, 4.506], [2.007, 5.793, 5.325], [4.013, 2.317, 5.325], [-2.007, 5.793, 5.325], [0.0, 2.317, 5.325], [3.971, 2.256, 7.724], [-1.937, 5.825, 7.776], [0.033, 2.316, 7.808], [1.946, 5.868, 7.886], [5.985, 3.462, 8.428], [2.037, 3.515, 8.631], [-3.957, 6.935, 8.664], [3.966, 0.049, 8.902], [5.301, 2.912, 10.856], [0.963, 0.084, 11.027], [2.368, 3.13, 11.112], [3.575, 0.451, 11.584], [-0.892, 4.761, 12.023], [3.874, 5.083, 12.485], [5.894, 0.158, 12.502], [0.31, 1.892, 12.598], [1.309, 4.62, 13.42], [3.081, 2.194, 13.513], [6.046, 2.759, 13.619], [-2.098, 6.514, 13.718], [3.139, 6.939, 14.868], [4.181, 0.416, 15.074], [4.128, 4.056, 15.099], [1.022, 2.35, 15.171], [-0.888, 4.611, 15.715], [5.988, 1.978, 16.597], [1.973, 4.946, 16.613], [-2.635, 6.902, 16.638], [3.117, 2.27, 17.302], [0.114, 6.443, 17.955], [4.997, 4.56, 17.976], [0.167, 2.81, 17.976], [3.094, 6.922, 18.652], [5.228, 2.301, 19.423], [2.024, 4.124, 19.424], [2.045, 0.432, 19.418], [-0.914, 4.61, 20.12], [0.153, 1.834, 20.798], [0.952, 6.922, 20.801], [4.182, 5.06, 20.798], [3.098, 2.279, 21.59], [1.212, 4.636, 22.234], [-1.991, 6.424, 22.255], [6.068, 2.754, 22.237], [3.112, 6.923, 22.852]]}, "structure_relaxed_in_r2scan": {"lattice_angstrom": [[8.027, 0.0, 0.0], [-4.013, 6.951, 0.0], [2.335, -2.332, 39.239]], "species": ["Nb", "Nb", "Nb", "In", "Nb", "Nb", "Nb", "In", "Nb", "Nb", "Nb", "Ge", "Ge", "Ge", "Ge", "Ge", "Nb", "Ge", "Ge", "Ge", "Ge", "Ge", "Ge", "Ge", "Ge", "Ge", "Ge", "Ge", "Ge", "Ge", "Ge", "Ge", "Ge", "Ge", "Ge", "Ge", "Ge", "Ge", "Ge", "Ge", "Ge", "Ge", "Ge", "Ge", "Ge", "Ge", "Ge", "Ge", "Ge", "Ge", "Ge", "Ge", "Ge", "Ge", "Ge", "Ge", "Ge", "Ge", "Ge", "Ge", "Ge", "Ge", "Ge", "Ge", "Ge", "Ge", "In", "Ge", "Ge", "Nb", "Ge", "Ge", "Ge", "Ge", "Nb", "Ge", "Nb", "Nb", "In", "Nb", "Nb", "Nb", "In", "Nb", "Nb", "Nb", "In", "Nb", "Nb", "Nb", "In", "Nb", "Nb", "Nb", "In", "Nb", "Nb", "Nb", "In", "Nb", "Nb", "Nb", "In"], "cartesian_positions_angstrom": [[-1.487, 4.628, -15.711], [1.887, 2.719, -15.667], [1.835, 6.562, -15.675], [0.737, 0.036, -14.98], [3.874, 4.186, -14.333], [3.709, 0.557, -14.249], [6.813, 2.253, -14.32], [0.663, 4.565, -13.795], [2.606, 6.697, -12.856], [-2.031, 5.52, -12.79], [1.806, 1.818, -12.789], [4.777, 2.285, -12.48], [2.747, 4.23, -11.936], [0.032, 6.786, -11.522], [-0.524, 2.005, -11.603], [-3.486, 6.785, -10.97], [0.492, 4.292, -10.814], [5.838, 3.814, -10.797], [4.008, 0.048, -8.848], [1.969, 3.532, -8.73], [0.085, 0.016, -8.579], [5.926, 3.488, -8.417], [6.016, 1.11, -7.834], [2.055, 1.225, -7.81], [-0.037, 4.708, -7.796], [3.902, 4.677, -7.738], [2.007, 1.158, -5.325], [0.0, 4.634, -5.325], [6.02, 1.158, -5.325], [4.013, 4.634, -5.325], [4.013, 2.317, -4.506], [2.007, 5.793, -4.506], [0.0, 2.317, -4.506], [-2.007, 5.793, -4.506], [4.013, 2.317, -2.048], [2.007, 5.793, -2.048], [0.0, 2.317, -2.048], [-2.007, 5.793, -2.048], [-2.007, 3.476, -1.229], [-4.013, 6.951, -1.229], [2.007, 3.476, -1.229], [0.0, 6.951, -1.229], [6.02, 3.476, 1.229], [4.013, 6.951, 1.229], [2.007, 3.476, 1.229], [0.0, 6.951, 1.229], [0.0, 4.634, 2.048], [2.007, 1.158, 2.048], [4.013, 4.634, 2.048], [6.02, 1.158, 2.048], [0.0, 4.634, 4.506], [2.007, 1.158, 4.506], [4.013, 4.634, 4.506], [6.02, 1.158, 4.506], [2.007, 5.793, 5.325], [4.013, 2.317, 5.325], [-2.007, 5.793, 5.325], [0.0, 2.317, 5.325], [3.991, 2.266, 7.719], [-1.91, 5.825, 7.775], [0.05, 2.289, 7.806], [1.954, 5.875, 7.901], [6.013, 3.465, 8.407], [2.039, 3.511, 8.594], [-3.927, 6.923, 8.671], [3.976, 0.074, 8.9], [5.343, 2.891, 10.818], [1.052, 0.114, 11.045], [2.33, 2.935, 11.032], [3.68, 0.434, 11.594], [-0.827, 4.792, 12.015], [3.949, 4.925, 12.519], [6.03, 0.21, 12.365], [0.287, 1.967, 12.59], [1.381, 4.674, 13.469], [3.082, 2.221, 13.479], [6.016, 2.818, 13.571], [-2.159, 6.516, 13.708], [3.101, 6.96, 14.808], [4.127, 0.459, 15.083], [4.11, 4.025, 15.136], [1.024, 2.326, 15.155], [-0.93, 4.615, 15.705], [5.92, 1.927, 16.582], [1.936, 4.966, 16.556], [-2.673, 6.94, 16.608], [3.066, 2.283, 17.316], [0.112, 6.406, 17.918], [4.945, 4.637, 17.956], [0.059, 2.814, 17.942], [3.046, 6.935, 18.614], [5.242, 2.328, 19.368], [1.934, 4.201, 19.351], [1.973, 0.393, 19.382], [-0.959, 4.629, 20.071], [0.097, 1.876, 20.735], [0.894, 6.928, 20.752], [4.16, 5.073, 20.734], [3.054, 2.312, 21.465], [1.188, 4.618, 22.152], [-2.003, 6.498, 22.183], [5.963, 2.765, 22.149], [3.07, 6.926, 22.789]]}}], "notes_on_the_results": {"notes": ["at electron barriers under 0.28 eV the Fermi level is inside r²SCAN's own conduction band, whose electrons may hold the barrier up", "at hole barriers under 0.02 eV the Fermi level is inside r²SCAN's own valence band, whose holes may hold the barrier up", "in all of its cells the two crystals have mixed, so the interface isn't abrupt: the barrier there is that of the mixed layer found, and not of the contact's own crystal and face, and the interface energy includes the heat of that reaction, as far as this thin cell and short search let it go"]}, "run_times": ["structure search with the learned potential PET-MAD, 2 runs (97 to 103 atoms): 503 to 655 s each on 16 vCPUs (AMD EPYC).", "r²SCAN relaxation in our DFT code, 2 runs (97 to 103 atoms): 181 to 309 s each on 16 vCPUs (AMD EPYC, Intel Xeon).", "r²SCAN single point in our DFT code (97 atoms): 391 s on 16 vCPUs (AMD EPYC).", "r²SCAN single point in our DFT code (103 atoms): 168 s on 16 vCPUs (Intel Xeon)."]}